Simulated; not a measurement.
{"conductor": "Cu (fcc)", "boundary": "Σ27 (552)[1-10] symmetric tilt boundary", "disorientation_deg": 31.6, "series": ["The resistance of grain boundaries in Cu (fcc): symmetric tilt about [1-10]", "The resistance of the Σ27 (552)[1-10] symmetric tilt boundary in cubic conductors"], "method": "Landauer transmission at zero bias between two semi-infinite perfect crystals, from plane-wave PAW DFT in our DFT code, in r²SCAN, PBEsol and LAK (the meta-GGA of Lebeda, Aschebrock and Kümmel), all on one structure. The junction's potential comes from a slab of 238 atoms, with about 15 Å or more of each crystal, k-points that span 38 Å or more, a Gaussian smearing of 0.1 eV and no search for lower electronic states. The program then solved that slab again with Fermi–Dirac occupations at 300 K, on k-points that it chose for an error of 1% in the resistance (86 inequivalent ones in r²SCAN, where the table of runs counts the first run's). Each crystal's potential comes from a bulk run of its own. The plane waves fade out smoothly around 450 eV in r²SCAN, 360 eV in PBEsol and 570 eV in LAK. The conductance per area, G, is averaged over the electrons' energies at 300 K, with the atoms at rest, and is summed over 837 inequivalent k-points in r²SCAN, which the program refined. With G₁ and G₂ the perfect crystals' ballistic conductances, the specific resistance is 1/G − (1/G₁ + 1/G₂)/2, a formula that takes the arriving electrons' directions to be randomised. 1 fΩ m² is 10⁻¹⁵ Ω m².", "structure_found_by": "The clean boundary is flat, ordered and at 0 K. 2,568 trials on interatomic potentials, ranked by the learned potential PET-MAD, proposed its forms. r²SCAN relaxed the best in a periodic bicrystal, whose boundaries are about 16 Å apart, and this is the lowest that ended soundly, or the simplest that ties with it. It was then set between two perfect crystals at r²SCAN's lattice, which were held at the offset of that bicrystal's grains, and r²SCAN relaxed the 28 Å between them again, in a slab with about 7 Å or more of each.", "tests": "On 15 ordered grain boundaries in 11 conductors, 25 Å of each crystal in the slab changed the resistance by at most 0.5%. Relaxing a region about 10 Å thicker around each of those boundaries changed its resistance by at most 2%. As a second code, SIESTA with TBtrans repeated 200 of our smaller ordered boundaries in PBEsol, on the same structures and by the same formula. Of those, 95 had a guest, and 183 were drawn at random. It gave no result on 2 more. Our DFT code's whole resistance differed from SIESTA's by a median 1.3%, and by at most 20%.", "lab_check": "This method missed its lab check. As a share of what measured polycrystals show for each boundary crossed, which is itself uncertain by up to twofold, the median resistance of clean coincidence boundaries was about 90% in Al, 20% in Cu and 20% in Ni. Against less certain measurements it was about 50% in Au and 80% in Mo. Aluminium's coherent twin resisted 9 times as much as in its one measurement, in each of two programs. Earlier studies by this method missed too, as real boundaries in bulk metals resisted more than the calculated ones.", "results": {"r²SCAN": {"specific_resistance_fOhm_m2": 0.241, "conductance_per_fOhm_m2": 0.9003, "perfect_crystal's_ballistic_conductance_per_fOhm_m2": 1.15, "percent_of_channels_reflected": 21.7, "program's_estimate_of_the_k_sum's_error_in_the_conductance_percent": 0.3}, "PBEsol": {"specific_resistance_fOhm_m2": 0.238, "conductance_per_fOhm_m2": 0.9034, "perfect_crystal's_ballistic_conductance_per_fOhm_m2": 1.15, "percent_of_channels_reflected": 21.5, "program's_estimate_of_the_k_sum's_error_in_the_conductance_percent": 0.3}, "LAK": {"specific_resistance_fOhm_m2": 0.248, "conductance_per_fOhm_m2": 0.8935, "perfect_crystal's_ballistic_conductance_per_fOhm_m2": 1.15, "percent_of_channels_reflected": 22.2, "program's_estimate_of_the_k_sum's_error_in_the_conductance_percent": 0.3}}, "range_across_methods_as_percent_of_their_mean": 4.2, "resistivity_that_one_such_boundary_across_a_line_every_10_nm_would_add_uOhm_cm": {"r²SCAN": 2.41, "PBEsol": 2.38, "LAK": 2.48}, "the_boundary": {"about": "In r²SCAN, for the clean boundary in the periodic bicrystal. A bond joins atoms within 3.05 Å. An atom is disturbed if its neighbours lie, as a root mean square, over a tenth of the shortest bond from their places in either grain.", "lattice_constants_A": [3.576, 3.576, 3.576], "energy_J_m2": 0.92, "excess_volume_A3_per_A2": 0.22, "repeat's_area_A2": 47.0, "the_boundary's_plane_is": "a glide plane", "disturbed_atoms_per_nm2": 42.6, "net_bonds_missing_per_nm2": 21.3, "shortest_distances_A": {"bicrystal": {"Cu–Cu": 2.35}, "bulk": {"Cu–Cu": 2.53}}}, "its_electrons": {"method": "r²SCAN", "percent_reflected_at_0.15_eV_below_the_Fermi_level_at_it_and_0.15_eV_above": [21, 22, 23], "least_and_most_Bader_charge_e": {"between_the_crystals": {"Cu": [-0.05, 0.04]}, "in_the_lower_crystal": {"Cu": 0.0}}}, "structure": {"repeat_in_the_plane_A": [[2.5284, 0.0, 0.0], [0.0, 18.5796, 0.0]], "lower_crystal": {"fills_the_heights_below_A": 1.571, "vectors_A": [[-2.5284, 0.0, 0.0], [0.0, -18.5796, 0.0], [1.2642, -5.5051, 0.2433]], "atoms_A": [["Cu", 1.264, 4.645, 7.775]]}, "atoms_between_A": [["Cu", 0.0, 12.209, 1.694], ["Cu", 1.264, 6.714, 1.933], ["Cu", 0.0, 1.207, 2.173], ["Cu", 1.264, 14.268, 2.426], ["Cu", 0.0, 8.775, 2.667], ["Cu", 1.264, 3.276, 2.903], ["Cu", 0.0, 16.332, 3.15], ["Cu", 1.264, 10.832, 3.404], ["Cu", 0.0, 5.346, 3.632], ["Cu", 1.264, 18.405, 3.869], ["Cu", 0.0, 12.886, 4.137], ["Cu", 1.264, 7.409, 4.372], ["Cu", 0.0, 1.901, 4.595], ["Cu", 1.264, 14.948, 4.86], ["Cu", 0.0, 9.463, 5.116], ["Cu", 1.264, 3.974, 5.326], ["Cu", 0.0, 17.019, 5.569], ["Cu", 1.264, 11.51, 5.858], ["Cu", 0.0, 6.043, 6.068], ["Cu", 1.264, 0.518, 6.285], ["Cu", 0.0, 13.564, 6.576], ["Cu", 1.264, 8.1, 6.823], ["Cu", 0.0, 2.595, 7.016], ["Cu", 1.264, 15.635, 7.281], ["Cu", 0.0, 10.145, 7.58], ["Cu", 1.264, 4.672, 7.754], ["Cu", 0.0, 17.715, 7.976], ["Cu", 1.264, 12.19, 8.311], ["Cu", 0.0, 6.734, 8.517], ["Cu", 1.264, 1.202, 8.7], ["Cu", 0.0, 14.255, 8.999], ["Cu", 1.264, 8.779, 9.291], ["Cu", 0.0, 3.283, 9.424], ["Cu", 1.264, 16.345, 9.679], ["Cu", 0.0, 10.838, 10.056], ["Cu", 1.264, 5.35, 10.188], ["Cu", 0.0, 18.388, 10.4], ["Cu", 1.264, 12.887, 10.748], ["Cu", 0.0, 7.381, 10.989], ["Cu", 1.264, 1.888, 11.095], ["Cu", 0.0, 15.011, 11.373], ["Cu", 1.264, 9.455, 11.728], ["Cu", 0.0, 3.954, 11.835], ["Cu", 1.264, 17.027, 12.144], ["Cu", 0.0, 11.596, 12.603], ["Cu", 1.264, 5.929, 12.671], ["Cu", 0.0, 0.502, 12.78], ["Cu", 1.264, 13.748, 13.071], ["Cu", 1.264, 2.61, 13.474], ["Cu", 0.0, 7.964, 13.44], ["Cu", 0.0, 15.712, 13.889], ["Cu", 1.264, 9.978, 14.082], ["Cu", 0.0, 4.515, 14.426], ["Cu", 1.264, 17.788, 14.628], ["Cu", 1.264, 12.395, 14.985], ["Cu", 0.0, 1.278, 15.065], ["Cu", 1.264, 6.526, 15.076], ["Cu", 1.264, 15.816, 16.025], ["Cu", 0.0, 10.568, 16.036], ["Cu", 1.264, 3.105, 16.115], ["Cu", 1.264, 8.498, 16.472], ["Cu", 0.0, 13.805, 16.674], ["Cu", 1.264, 0.688, 17.019], ["Cu", 0.0, 6.422, 17.212], ["Cu", 0.0, 17.254, 17.661], ["Cu", 1.264, 11.9, 17.627], ["Cu", 1.264, 4.458, 18.03], ["Cu", 0.0, 9.791, 18.321], ["Cu", 1.264, 15.219, 18.429], ["Cu", 0.0, 2.307, 18.498], ["Cu", 1.264, 7.738, 18.957], ["Cu", 0.0, 13.244, 19.266], ["Cu", 1.264, 0.165, 19.373], ["Cu", 0.0, 5.722, 19.727], ["Cu", 1.264, 11.178, 20.006], ["Cu", 0.0, 16.671, 20.112], ["Cu", 1.264, 3.597, 20.353], ["Cu", 0.0, 9.098, 20.701], ["Cu", 1.264, 14.639, 20.913], ["Cu", 0.0, 1.548, 21.045], ["Cu", 1.264, 7.055, 21.421], ["Cu", 0.0, 12.573, 21.677], ["Cu", 1.264, 18.069, 21.809], ["Cu", 0.0, 4.965, 22.101], ["Cu", 1.264, 10.492, 22.401], ["Cu", 0.0, 16.024, 22.584], ["Cu", 1.264, 2.901, 22.79], ["Cu", 0.0, 8.425, 23.124], ["Cu", 1.264, 13.962, 23.347], ["Cu", 0.0, 0.855, 23.521], ["Cu", 1.264, 6.345, 23.819], ["Cu", 0.0, 11.885, 24.085], ["Cu", 1.264, 17.39, 24.277], ["Cu", 0.0, 4.274, 24.524], ["Cu", 1.264, 9.808, 24.816], ["Cu", 0.0, 15.333, 25.033], ["Cu", 1.264, 2.22, 25.243], ["Cu", 0.0, 7.729, 25.532], ["Cu", 1.264, 13.264, 25.774], ["Cu", 0.0, 0.173, 25.985], ["Cu", 1.264, 5.658, 26.24], ["Cu", 0.0, 11.19, 26.505], ["Cu", 1.264, 16.699, 26.728], ["Cu", 0.0, 3.596, 26.964], ["Cu", 1.264, 9.115, 27.231], ["Cu", 0.0, 14.636, 27.469], ["Cu", 1.264, 1.542, 27.696], ["Cu", 0.0, 7.042, 27.951], ["Cu", 1.264, 12.566, 28.198], ["Cu", 0.0, 18.065, 28.433], ["Cu", 1.264, 4.978, 28.674], ["Cu", 0.0, 10.497, 28.928], ["Cu", 1.264, 16.003, 29.168], ["Cu", 0.0, 2.919, 29.407]], "upper_crystal": {"fills_the_heights_above_A": 29.529, "vectors_A": [[2.5284, 0.0, 0.0], [0.0, 18.5796, 0.0], [-1.2642, 5.5051, 0.2433]], "atoms_A": [["Cu", 1.264, 13.935, 23.325]]}}, "run_times": ["r²SCAN relaxation between two leads, in our DFT code (172 atoms): 17 s on one H200.", "r²SCAN transmission in our DFT code (238 atoms): 597 s on one H200.", "PBEsol transmission in our DFT code (238 atoms): 526 s on one H200.", "LAK transmission in our DFT code (238 atoms): 1,695 s on one H200."]}